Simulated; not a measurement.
{"formula": "Pd9Al2Sb", "space_group": "P4/mmm", "property": "plasma frequency and Fermi velocity", "method": {"name": "r²SCAN", "program": "The DFT code and BoltzTraP2 26.3.1", "known_error": "In our tests on 28 metals, its plasma frequencies missed the measured ones by 13% in the median and were mostly too high, most of all in the magnets Fe and FeSn, at 1.7 and 2.6 times the measured."}, "notes": ["BoltzTraP2 interpolated the bands from 1800 irreducible k-points. The sums over the Fermi surface are at 300 K, without spin–orbit coupling. The plasma frequency is Drude's, unscreened. All electrons are taken to have one mean free path λ, which isn't calculated. Correlations that make electrons heavier are left out."], "structure": {"cell": {"a": 3.927, "c": 11.73}, "sites": [["Pd", "1a", 0, 0, 0], ["Pd", "2e", 0, 0.5, 0.5], ["Pd", "2g", 0, 0, 0.3368], ["Pd", "4i", 0, 0.5, 0.1754], ["Al", "2h", 0.5, 0.5, 0.341], ["Sb", "1c", 0.5, 0.5, 0]], "relaxed_in": "r²SCAN", "starting_structure": "a calculated one from the Alexandria database"}, "values": {"plasma_frequency_eV": 3.44, "rms_fermi_velocity_1e5_m_per_s": 3.27, "resistivity_times_mean_free_path_1e-16_ohm_m2": 16.2, "lowest_plasma_frequency_eV": 3.25, "highest_plasma_frequency_eV": 3.54, "resistivity_times_mean_free_path_along_best_axis_1e-16_ohm_m2": 16.1, "resistivity_times_mean_free_path_along_worst_axis_1e-16_ohm_m2": 16.3}, "ground_state": {"method": "r²SCAN", "program": "dft", "energy_above_hull_meV_per_atom": 37, "magnetic_order": "none"}, "notes_on_the_results": {"notes": ["The plasma frequency is 3.54 eV in the ab plane and 3.25 along c, with a root mean square of 3.44. On their own k-mesh, these sums have 0.64 states per eV and atom at the Fermi level.", "The resistivity times λ is 16.1 × 10⁻¹⁶ Ω m² in the ab plane and 16.3 along c, with a harmonic mean of 16.2."]}, "run_times": {"this_property": ["r²SCAN single point with band energies (12 atoms, 256 k-points, bands at 56 k-points): 26 s on 4 vCPUs (AMD EPYC).", "r²SCAN single point with band energies, 10 runs (12 atoms, 256 k-points): from 12 s (bands at 126 k-points) to 25 s (bands at 600 k-points) on 16 vCPUs (AMD EPYC), summing to 3.3 min.", "BoltzTraP2, band interpolation and Boltzmann transport, 5 runs (12 atoms, 11 bands): from 3 s (56 irreducible k-points) to 26 s (1,800 irreducible k-points) on 4 vCPUs (AMD EPYC), summing to 43 s.", "Together these used 58 vCPU-minutes."]}}